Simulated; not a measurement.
{"formula": "GdVO4", "space_group": "I4_1/amd", "property": "the elastic constants, and the bulk, shear and Young's moduli", "method": {"name": "small strains, starting from the crystal as relaxed in optB86b-vdW", "program": "VASP 6.6.1", "run_in": "optB86b-vdW", "as_run": ["VASP strained the relaxed crystal, in optB86b-vdW."], "in_general": "The cell is strained slightly along each independent direction, its atoms are relaxed, and the elastic constants are read from the stresses, in the ground state's own method and magnetic order. The moduli are Hill's means for a dense polycrystal at 0 K. They say how a perfect crystal gives at first, and nothing of when it yields or breaks. Our DFT code, VASP or ABINIT gives the forces and stresses, and our own scripts fit the constants to them. Outside our DFT code they also relax the atoms, and they correct VASP's stress for its cutoff."}, "notes": ["VASP strained the relaxed crystal, in optB86b-vdW."], "caution": "Some of these results are doubtful; see the notes after them.", "values": {"bulk_modulus_in_GPa": 129, "shear_modulus_in_GPa": 46, "Young's_modulus_in_GPa": 122}, "structure": {"origin_choice": 2, "cell": {"a": 7.219, "c": 6.346}, "sites": [["Gd", "4a", 0, 0.75, 0.125], ["V", "4b", 0, 0.25, 0.375], ["O", "16h", 0, 0.0667, 0.2027]], "relaxed_in": "optB86b-vdW", "starting_structure": "a measured one from the Crystallography Open Database"}, "notes_on_the_results": {"notes": ["Elastic constants in GPa (atoms relaxed under strains of about 1%, x along a and y in the plane of a and b): C₁₁ = 233, C₁₂ = 45.9, C₁₃ = 82.1, C₃₃ = 296, C₄₄ = 42.7, C₆₆ = 13.3.", "A polycrystal, by Hill's mean: bulk modulus 129 GPa, shear modulus 45.6 GPa, Young's modulus 122 GPa, Poisson's ratio 0.34. The crystal is so anisotropic that the mean is only a rough guide, since Reuss's and Voigt's bounds put the shear modulus between 34.6 and 56.6 GPa."]}, "run_times": {"this_calculation": ["The learned potential PET-OMat, finite-difference Hessian to precondition DFT's relaxation, 5 runs (12 atoms): 14 to 15 s each on 4 vCPUs (AMD EPYC), summing to 73 s.", "VASP, optB86b-vdW relaxation in a fixed cell for the elastic constants, 5 runs (12 atoms, 5×5×5 k-mesh, spin-polarised): from 4.7 min (2 steps) to 16 min (3 steps) on 16 vCPUs, summing to 58 min.", "Together these used 16 vCPU-hours."]}}